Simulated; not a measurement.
{"formula": "Ba2Ti3Nb4O18", "space_group": "P2_1/c", "property": "refractive index and optical absorption", "method": {"name": "r²SCAN by independent particles, moved to HSE06's gap, without excitons, local fields, phonons or spin–orbit coupling", "program": "dft", "known_error": "In our tests on 54 crystals with direct gaps over 1.2 eV, it missed the refractive index measured below the gap by 3% on average, while Abbe numbers were about a quarter too high, and absorption near the edge was often only half the measured."}, "notes": ["The onsets share the error of HSE06's gap. In our tests on 35 oxides of early transition metals to which it gave over 4 eV, HSE06's gap was always wider than the measured one, mostly an edge of absorption, by 1.0 eV on average.", "Coordinates of k are in the reciprocal axes of the conventional cell.", "The remaining notes are on the crystal's structure and ground state.", "In a wide-gap oxide of Ti, V, Nb, Ta, Mo or W, the gap in r²SCAN is typically 0 to 15% below the measured edge of absorption, by our tests."], "structure": {"cell": {"a": 10.033, "b": 9.963, "c": 7.403, "beta": 111.67}, "sites": [["Ba", "4e", 0.2025, 0.0862, 0.5633], ["Ti", "2a", 0, 0, 0], ["Ti", "4e", 0.3767, 0.0142, 0.0896], ["Nb", "4e", 0.1026, 0.7455, 0.3481], ["Nb", "4e", 0.486, 0.7262, 0.9899], ["O", "4e", 0.0174, 0.5894, 0.7447], ["O", "4e", 0.0695, 0.1615, 0.1459], ["O", "4e", 0.0972, 0.6658, 0.1215], ["O", "4e", 0.1921, 0.5687, 0.5212], ["O", "4e", 0.2981, 0.676, 0.9589], ["O", "4e", 0.3229, 0.171, 0.9575], ["O", "4e", 0.4062, 0.0909, 0.34], ["O", "4e", 0.4181, 0.585, 0.3861], ["O", "4e", 0.492, 0.6601, 0.7511]], "relaxed_in": "r²SCAN", "starting_structure": "a calculated one from the Materials Project"}, "values": {"refractive_index_at_long_wavelengths": 2.19, "electronic_permittivity": 4.79, "refractive_index_at_589_nm": 2.26, "refractive_index_at_589_nm_by_polarisation": {"at 42° from a": 2.23, "at 20° from c": 2.25, "along b": 2.28}, "birefringence_at_long_wavelengths": 0.043, "birefringence_at_589_nm": 0.046, "abbe_number": 25, "onset_of_direct_absorption_at_1_per_μm_eV": 4.59, "onset_above_band_gap_eV": 0.24, "onset_of_direct_absorption_at_10_per_μm_eV": 4.92, "direct_absorption_at_589_nm_per_μm": 0, "efficiency_of_an_ideal_solar_cell_0.5_μm_thick_by_direct_absorption_percent": 0.0}, "ground_state": {"method": "r²SCAN", "program": "dft", "energy_above_hull_meV_per_atom": 0, "magnetic_order": "none"}, "notes_on_the_results": {"notes": ["Every transition is moved up by 1.13 eV, which makes the least direct gap 4.44 eV, as in HSE06. The band gap in HSE06 is 4.35 eV, and without phonons nothing is absorbed between the two.", "The transition across r²SCAN's least direct gap, at the zone-boundary point k = (0.5, 0, 0), is forbidden or nearly so: its Kane energy 2|p|²/m is under 0.01 eV. The first transition at that point whose mean Kane energy is 1 eV or more lies 0.66 eV higher.", "Some polarisation reaches 1 per μm at 4.53 eV, and at 4.66 eV all of them do, a spread of 0.13 eV. The first polarisation lies along b and the last at 42° from a, 90° apart.", "Up to 11 eV, the mean ε₂, smoothed by 0.1 eV, has a peak of 7.5 at 6.0 eV."]}, "run_times": {"this_property": ["HSE06 single point with band energies (54 atoms, 12 k-points, bands at 6 k-points): 41 s on 32 vCPUs (AMD EPYC).", "r²SCAN single point with independent-particle optics (54 atoms, 24 k-points, 458 bands, k·p interpolation between the k-points): 3.0 min on 16 vCPUs (Intel Xeon).", "r²SCAN single point with independent-particle optics (54 atoms, 24 k-points, 1 k-point for the optics, 172 empty bands): 43 s on 16 vCPUs (AMD EPYC).", "Together these used 81 vCPU-minutes."]}}